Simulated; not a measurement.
{"material": "amorphous Al₈₉Nb₁₁ oxide", "nominal_atomic_percent": {"Al": 34.1, "Nb": 4.21, "O": 61.69}, "how_its_cells_were_made": "The learned potential PET-MAD-S 1.6 cooled 6 melts of about 99 atoms (starting temperature 3100 to 3500 K) at 68 to 76 K/ps, with its pressure corrected to DFT's, to 45% of their starting temperature, and then to 300 K in a few ps. VASP, in r²SCAN+rVV10 without spin, then relaxed each glass's atoms and volume at 0 K. Springs kept the hot anions from pairing. So fast a quench leaves more disorder than a real glass has, and the composition may really crystallise or unmix.", "cells": 6, "density": {"method": "The volume that VASP's r²SCAN+rVV10 gave after the learned potential's quench.", "known_error": "It was 4% from the measured density (root mean square) in 45 oxide glasses and dense films.", "g_per_cm3": 3.47}, "thermal_conductivity": {"method": "Calculated by the harmonic theory of Allen and Feldman, in r²SCAN+rVV10 without spin, by our plane-wave PAW DFT code. That relaxed each cell's atoms again at its volume, to 0.003 eV/Å, and found its force constants by perturbation theory, at 500 eV and Γ. They were interpolated to 4×4×4 wavevectors, with the long-ranged forces of the Born charges. A mode's diffusivity sums its couplings to the others by the heat flux, and we gave that sum's delta function a Gaussian's standard deviation of 1.5 meV, which is four spacings of the lower half of the modes. The modes have Bose–Einstein statistics, and the structure is frozen at every temperature. Anharmonicity, the long free paths of sound waves, any electrons' heat and a film's interfaces are left out.", "known_error": "It usually reads low, and it failed its check on films. For about 55 bulk oxide glasses at room temperature, it gave a median 0.8 of the measured value, and 0.65 to 1.1 for eight in ten. About a quarter of those were measured as diffusivities, which we multiplied by our own heat capacities. For 19 oxide and nitride films the median was 0.8 too, but that range was 0.5 to 1.6, and it predicted the changes between one laboratory's films no better than assuming none. In–Zn and In–Ga–Zn oxides read 0.45 to 0.75, and no oxide of Hf or Zr could be checked. Other temperatures are nearly unchecked, and the cold values can be much lower still, as Si₃N₄'s was at 100 K.", "numerical_tests": "In tests on three to fourteen oxide cells each, other k-points, a higher cutoff or HSE06 moved the value at 300 K by under 2%. Twice the atoms moved Al₂O₃'s by 2%, and SiO₂'s by −1 ± 8%. VASP's force constants, with our own sum, agreed within 3% in two cells.", "cautions": ["Some of these results are doubtful; see the notes after them."], "at_300_k_w_per_m_k": 1.37, "its_standard_error_over_the_cells": 0.01, "by_cell_at_300_k_w_per_m_k": {"1": 1.35, "2": 1.42, "3": 1.36, "4": 1.34, "5": 1.36, "6": 1.37}, "thermal_diffusivity_at_300_k_mm2_per_s": 0.555, "by_temperature_w_per_m_k": {"100 K": 0.516, "150 K": 0.823, "200 K": 1.06, "250 K": 1.24, "300 K": 1.37, "400 K": 1.54, "500 K": 1.64, "600 K": 1.7}, "notes_on_the_results": {"cautions": ["In cells 2 and 5, halving or doubling the Gaussian changes the value at 100 K by 10 to 11%."]}}, "minimum_thermal_conductivity": {"method": "Cahill and Pohl's formula, for comparison, with the speeds of sound from Voigt's averages of VASP's r²SCAN+rVV10 elastic constants. For those a learned potential proposed how the ions follow a strain.", "known_error": "For about 75 oxides and nitrides, the value at 300 K was a median 1.0 times the measured one, and 0.7 to 1.6 for eight in ten. Such cells' Young's moduli average about a fifth under the measured ones, so the speeds are probably a tenth low.", "longitudinal_and_transverse_speeds_km_per_s": [7.61, 4.14], "at_300_k_w_per_m_k": 1.4, "at_high_temperature_w_per_m_k": 1.8}, "thermodynamics": {"method": "Our harmonic sums over the same r²SCAN+rVV10 modes of our DFT code, at constant volume.", "known_error": "They weren't checked against measurements. They leave out anharmonicity, expansion, the glass transition and the configurational entropy.", "heat_capacity_j_per_g_k": {"100 K": 0.208, "150 K": 0.366, "200 K": 0.505, "250 K": 0.62, "300 K": 0.71, "400 K": 0.833, "500 K": 0.908, "600 K": 0.956}, "vibrational_entropy_at_300_k_j_per_k_and_mole_of_atoms": 13.7, "zero_point_energy_mev_per_atom": 88.9}, "vibrations": {"method": "Our sums over the same harmonic r²SCAN+rVV10 modes and Allen–Feldman diffusivities of our DFT code, with the cells pooled. A participation ratio is 1 where all atoms share a mode's energy equally.", "known_error": "They weren't checked against measurements. In four cells of various glasses, VASP's wavenumbers agreed within about 5 cm⁻¹ (root mean square). So small a cell describes the lowest band poorly, and overstates a localised mode's participation ratio.", "columns": ["per cent of the modes", "their mean diffusivity in mm²/s", "per cent of the conductivity at 300 K", "their mean participation ratio at Γ", "per cent of the infrared intensity at Γ, by the Born charges of every cell"], "by_wavenumber_per_cm": {"0 to 100": [2.6, 1.206, 8.6, 0.24, 0.4], "100 to 200": [11.0, 0.692, 20.0, 0.43, 1.9], "200 to 300": [14.8, 0.626, 22.7, 0.5, 5.5], "300 to 400": [14.9, 0.584, 19.1, 0.5, 10.9], "400 to 500": [12.6, 0.516, 12.3, 0.45, 13.1], "500 to 600": [11.6, 0.417, 7.7, 0.42, 16.1], "600 to 700": [10.8, 0.315, 4.4, 0.37, 20.1], "700 to 800": [9.2, 0.272, 2.6, 0.3, 17.1], "800 to 900": [7.5, 0.275, 1.7, 0.23, 10.0], "900 to 1000": [4.3, 0.25, 0.7, 0.13, 4.2], "1000 to 1100": [0.5, 0.088, 0.0, 0.04, 0.5], "1100 to 1200": [0.1, 0.053, 0.0, 0.02, 0.1]}}, "dielectric_response": {"method": "Perturbation theory in r²SCAN+rVV10 by our DFT code, on a shifted 2×2×2 mesh, with the ions' part from the harmonic modes at Γ. One soft mode can dominate that part in a cell, so these are medians over every cell.", "known_error": "These weren't themselves checked against measurements. In 356 oxide cells both constants were a median 2% above those of a method in VASP, whose static constant erred by about 25% against measured oxides. That one was 1.6 to 1.8 times too high for five of nine films with much La or Zr, and only 0.4 to 0.6 of the four highest measured constants, those of Nb₂O₅, SrTa₂O₆, LaLuO₃ and a bismuth borate.", "electronic_dielectric_constant": 3.1, "static_dielectric_constant": 9.97, "mean_born_charges_e": {"Al": 2.86, "Nb": 5.05, "O": -1.92}}, "run_times": ["r²SCAN+rVV10 relaxation, perturbation theory with a field and Allen–Feldman sums in our DFT code, 6 runs (99 to 100 atoms): 322 to 400 s each on 16 vCPUs (AMD EPYC)."]}